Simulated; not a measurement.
{"formula": "AgPO3", "space_group": "P2_1/c", "property": "relaxed structure and formation energy", "method": {"name": "r²SCAN", "program": "dft", "known_error": "On oxides and halides in our tests, it missed measured formation enthalpies by 0.07 eV per atom and volumes by 1% on average. Its competing phases and elements may have used any of our builds. Put on one zero, their energies agreed within 0.13 meV per atom in nine of ten, but about one magnetic run in fifty ended in another state."}, "notes": ["The hull is built from a list of measured and predicted phases of these elements, in the same method. Most of those were relaxed by a learned potential and then loosely by DFT, which in a few left the potential's cell as it was.", "In our tests the cohesive energies of 22 transition metals missed by 0.4 eV per atom on average, and a compound carries its elements' errors in proportion.", "A label such as O1 counts that element's sites, in the structure's order.", "A crystal with this formula and space group has been made, but this one began from another, predicted structure, and needn't have the same arrangement of atoms.", "The formation energy is relative to fcc Ag, black P (measured enthalpies usually start from red P or else from white P, which lies higher) and O₂ molecules.", "r²SCAN puts Cu's and Ag's filled d levels too high, so such a compound's gap is typically 0.8 to 1.5 eV too narrow, and can close."], "caution": "Some of these results are doubtful; see the notes after them.", "values": {"formation_energy_eV_per_atom": -1.694, "energy_above_hull_meV_per_atom": 14, "cohesive_energy_eV_per_atom": 4.65, "band_gap_eV": 2.56, "gap_is_direct": false, "least_direct_gap_eV": 2.86, "density_g_per_cm3": 4.69, "volume_Å3_per_atom": 13.22, "magnetic_order": "none", "dimensions_of_bonding": 3, "is_polar": false, "nearest_neighbours_Å": {"P–O": 1.49, "Ag–O": 2.24}, "neighbours": {"Ag": "4 O (2 at 2.24 to 2.27 and 2 at 2.56 to 2.84 Å, the nearest two 161° apart) [AgO₄, with angles of 74 to 161°; 2 more O at 3.16 Å]", "P": "4 O at 1.49 to 1.61 Å", "O1": "1 P at 1.50 Å and 2 Ag at 2.27 and 2.84 Å", "O2": "2 P at 1.60 and 1.61 Å (132° apart)", "O3": "1 P at 1.49 Å and 2 Ag at 2.24 and 2.56 Å"}, "shortest_distances_of_other_pairs_Å": {"Ag–P": 3.05, "Ag–Ag": 3.27}, "lowest_mixture_of_other_formulas": [{"formula": "Ag2P3O9", "space_group": "P6_3/mcm", "share_of_atoms": 0.933, "formation_energy_eV_per_atom": -1.764, "structure_is_from": "Alexandria"}, {"formula": "Ag", "share_of_atoms": 0.067}], "energy_above_that_mixture_meV_per_atom": -47}, "measured": ["Measured: volume 13.11 Å³/atom (diffraction)."], "structure": {"cell": {"a": 5.825, "b": 4.278, "c": 11.272, "beta": 109.72}, "sites": [["Ag", "4e", 0.1685, 0.139, 0.4222], ["P", "4e", 0.3563, 0.6277, 0.6709], ["O", "4e", 0.1174, 0.4928, 0.6679], ["O", "4e", 0.4335, 0.6309, 0.2868], ["O", "4e", 0.3842, 0.7256, 0.0565]], "relaxed_in": "r²SCAN", "before_relaxation": {"source": "a calculated one from the Alexandria database", "space_group": "P2_1/c", "cell": {"a": 5.946, "b": 4.384, "c": 13.303, "beta": 112.41}, "sites": [["Ag", "4e", 0.1789, 0.1412, 0.4566], ["P", "4e", 0.3781, 0.7067, 0.6738], ["O", "4e", 0.1282, 0.5733, 0.6457], ["O", "4e", 0.4175, 0.5487, 0.2704], ["O", "4e", 0.4466, 0.6542, 0.0853]]}}, "notes_on_the_results": {"notes": ["DFT reaches this structure both by itself and after a learned potential has taken the relaxation's first steps. No distortion of lower symmetry was looked for, except any that an order of spins or orbitals brings, so the crystal may be unstable against one.", "The crystal's relaxation moved far from the starting structure.", "Through its 4 O, Ag shares an edge with 1 Ag, and corners with 2 Ag (Ag–O–Ag 114°) and 4 P. Through its 4 O, P shares corners with 4 Ag and 2 P (P–O–P 132°).", "The crystal lies 14 meV per atom above another structure of this formula, a measured one (COD 2229539) in space group P2_1/c too but with its atoms arranged differently. That structure has a formation energy of −1.708 eV per atom and 13.2 Å³ per atom, and is listed with 40 atoms in its primitive cell. On its own mesh of k-points, that structure's gap is 2.5 eV in r²SCAN.", "No moments survive from a start with parallel spins.", "The band gap is indirect, from the zone-boundary point k = (0.5, 0, 0) to Γ. The least direct gap lies at Γ. Here k is in the reciprocal axes of the conventional cell."]}, "run_times": {"relaxation_and_ground_state": ["The learned potential PET-MAD, first guess at the structure, which DFT may not use (20 atoms): 23 s on 4 vCPUs (AMD EPYC).", "r²SCAN single point, 2 runs (20 atoms, spin-polarised): 14 s (36 k-points) and 22 s (32 k-points) on 4 vCPUs (AMD EPYC).", "r²SCAN relaxation, 4 runs (20 atoms): from 9 s (24 k-points, 6 steps) to 14 s (36 k-points, 10 steps) on 16 vCPUs (AMD EPYC), summing to 47 s.", "r²SCAN single point with band energies (20 atoms, 36 k-points, bands at 103 k-points): 11 s on 16 vCPUs (AMD EPYC).", "r²SCAN single point with band energies (20 atoms, 36 k-points, bands at 21 k-points): 13 s on 4 vCPUs (AMD EPYC).", "Together these used 20 vCPU-minutes."]}}